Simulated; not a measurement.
{"formula": "CaC2", "space_group": "Immm", "property": "orbital make-up of the electronic states", "method": {"name": "r²SCAN, with Löwdin's projections of the states", "program": "our DFT code", "known_error": "In our tests on 61 crystals, our DFT code and VASP agreed within 0.05 eV on a centre and 1 point on a share nine times in ten, but another choice of orbitals often changes a share by 10 to 60% of itself, and typically moves a centre by 0.1 eV, or by 0.3 for an early metal's d and 0.7 for a metal's p."}, "notes": ["Our DFT code projects the states on free atoms' orbitals, made orthogonal by Löwdin's method, and our own script averages over energy, so counts and shares are approximate.", "A shell's centre is the mean energy of the middle 80% of its filled states, over all its element's atoms, and its marks are the means around their 10% and 90% points. Its count includes its share of the bonds, so a formally empty shell has one too.", "Energies are from the valence-band top, and states are counted down to −17 eV. A shell may have gaps between its marks, so its centre is a mean and needn't be a level. Weight in a distant band can pull a mark far out, and the centre too.", "The shares of the highest filled and the lowest empty state are means over any states that are degenerate with them. Those within 0.3 eV can differ, since a flatter band nearby can outweigh that state.", "The rest of the states lies in shells that aren't named, such as most elements' outer s, or in no orbital, as between the atoms. Most metals' empty p shells aren't projected on, so their neighbours' counts and shares take in part of that weight.", "The empty d shell of Ca is projected on for the shares, and not for the counts.", "The d shell of Ca is wide enough to take in part of the neighbours' states, so its weight in the filled states can be too high.", "The remaining notes are on the crystal's structure and ground state.", "The gap in r²SCAN is typically 20 to 30% too narrow, by our tests."], "structure": {"cell": {"a": 3.779, "b": 4.87, "c": 5.33}, "sites": [["Ca", "2a", 0, 0, 0], ["C", "4h", 0, 0.1282, 0.5]], "relaxed_in": "r²SCAN", "starting_structure": "a calculated one from the Materials Project"}, "values": {"filled_shells": {"C 2p": {"electrons_per_atom": 3.3, "centre_eV": -1.69, "lower_mark_eV": -6.5, "upper_mark_eV": -0.5}}, "shares_within_0.3_eV_of_the_valence_band_top_percent": {"C 2p": 69, "Ca 3d": 8, "the rest": 23}, "shares_within_0.3_eV_of_the_conduction_band_bottom_percent": {"Ca 3d": 55, "C 2p": 44, "the rest": 1}, "shares_of_the_highest_filled_state_percent": {"C 2p": 70, "Ca 3d": 6, "the rest": 24}, "shares_of_the_lowest_empty_state_percent": {"Ca 3d": 56, "C 2p": 43, "the rest": 1}}, "ground_state": {"method": "r²SCAN", "program": "our DFT code", "energy_above_hull_meV_per_atom": 97, "magnetic_order": "none"}, "notes_on_the_results": {"notes": ["The remaining notes are on the crystal's structure and ground state.", "Another structure of this formula, one from the Materials Project in space group C2/c, lies 7 meV per atom below the crystal."]}, "run_times": {"this_property": ["Our DFT code, r²SCAN single point with density of states, 2 runs (3 atoms, 8×8×8 k-mesh, 18×18×18 k-mesh for the density of states): 10 s each on 4 vCPUs (AMD EPYC).", "Of these, the runs added for the analysis of the shells (methods run: r²SCAN) used 40 vCPU-seconds.", "Of these, the runs added for the analysis of the band edges (methods run: r²SCAN) used 40 vCPU-seconds.", "A calculation may also rest on runs that weren't added for it."]}}